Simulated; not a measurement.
{"formula": "HfN", "space_group": "Fm-3m", "property": "dilute substitutional solute", "of": {"solute": "Pt"}, "method": {"name": "r²SCAN supercell, relaxed in a fixed cell and corrected for its strain", "program": "dft", "known_error": "In pure non-magnetic metals, plain r²SCAN missed 22 measured heats of solution by 0.13 eV on average and up to 0.5, 32 changes of volume by 0.6 Å³ and up to 3.8, with transition metals' the worst, and 18 bindings with a vacancy by 0.07 eV and up to 0.2, and all three heats at saturation were 0.3 to 0.7 eV too high; no compound was checked."}, "notes": ["One atom of Pt took the place of one of N or Hf in a supercell of 54 atoms that repeats every 9.6 Å, and the atoms were relaxed in the fixed cell. Each of two unlike sites was calculated.", "No site between the atoms was calculated. Each relaxation kept its starting symmetry, so a lower form with less would have been missed. Zero-point motion and the entropy of vibrations are left out.", "The values leave out spin–orbit coupling.", "The remaining notes are on the crystal's structure and ground state.", "A real form can lie above another if it is made at high pressure or temperature. DFT can also misrank two forms, as r²SCAN puts rutile above anatase, and hcp Co above bcc."], "caution": "Some of these results are doubtful; see the notes after them.", "structure": {"cell": {"a": 4.525}, "sites": [["Hf", "4a", 0, 0, 0], ["N", "4b", 0.5, 0.5, 0.5]], "relaxed_in": "r²SCAN", "starting_structure": "a measured one from the Crystallography Open Database"}, "values": {"replaces": "N", "heat_of_solution_from_its_element_eV": 2.85, "chemical_potential_of_the_replaced_atom_for_that_heat_from_its_element_eV": -3.23, "heat_of_solution_at_saturation_eV": 4.76, "change_of_volume_Å3_per_solute_atom": 18.1}, "ground_state": {"method": "r²SCAN", "program": "dft", "energy_above_hull_meV_per_atom": 39, "magnetic_order": "none"}, "notes_on_the_results": {"notes": ["Its heat of solution on N is 2.85 eV, counted from fcc Pt (space group Fm-3m). That is for the growth of the host that favours the solute most, with a chemical potential, counted from the element at 0 K, of −3.23 eV for N, in equilibrium with solid Hf₃N₂ from the Materials Project. It would be 4.43 eV on Hf, in the growth that favours each. So those differences aren't site preferences. In a growth in which the host is poorest in N, the Pt prefers the site of N to that of Hf by 2.22 eV. In a growth in which the host is poorest in Hf, the Pt prefers the site of N to that of Hf by 0.96 eV. At saturation the heat on N is 4.76 eV, with chemical potentials, counted from the elements at 0 K, of −1.29 eV for Pt and −2.60 eV for N, in equilibrium with solid HfPt from the Materials Project. The higher that is, the less dissolves.", "Relaxing moves the nearest atoms: 6 Hf by 0.20 Å outwards on average. By the cell's stress and the host's bulk modulus, each atom of Pt would swell the crystal by 18.1 Å³, or 157% of a mean atom's volume. For the fixed cell's strain, 0.30 eV has been taken off its energy there. For so large a misfit, larger cells changed the heats by up to 0.2 eV in our tests. The Pt has next to no moment.", "The remaining notes are on the crystal's structure and ground state.", "The crystal lies 39 meV per atom above another structure of this formula, one from OQMD in space group P6_3/mmc."]}, "run_times": {"this_property": ["Choice of a supercell: 3 s on 16 vCPUs (AMD EPYC).", "r²SCAN single point, 3 runs (2 atoms, 18×18×18 k-mesh): 5 to 7 s each on 4 vCPUs (AMD EPYC), summing to 17 s.", "r²SCAN single point, 4 runs (54 atoms): from 17 s (3×3×3 k-mesh, spin-polarised) to 44 s (6×6×6 k-mesh) on 16 vCPUs (AMD EPYC), summing to 1.9 min.", "r²SCAN relaxation in a fixed cell, 4 runs (54 atoms, 3×3×3 k-mesh): from 17 s (4 steps) to 29 s (7 steps) on 16 vCPUs (AMD EPYC), summing to 90 s.", "Together these used 57 vCPU-minutes.", "Its runs, timed or not, include those on the perfect crystal, but not any shared ones behind its elements' energies and its competing phases."]}}